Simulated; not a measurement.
{"formula": "TlInSe2", "space_group": "I4/mcm", "property": "a U for most anions' p and metals' d shells, and the gap", "method": {"name": "ACBN0, starting from the crystal as relaxed in r²SCAN+rVV10", "program": "Octopus 16.4; Quantum ESPRESSO 7.5", "run_in": "PBEsol+U by ACBN0", "as_run": ["Octopus calculated a U, less its J, for each shell below, from its own orbitals and occupations by ACBN0, self-consistently in PBEsol, without spin or spin–orbit coupling and with no atom moved."], "by_quantity": ["band gap: PBEsol with ACBN0's U's"], "in_general": "ACBN0 gives most anions' p shells and most metals' filled or filling d shells a U, from their Hartree–Fock energy, self-consistently in PBEsol without spin–orbit coupling. Its orbitals aren't orthogonalised, which can change gaps by 1 eV. A magnet starts from its ground state's order, and its orbitals' states aren't searched. On 67 crystals, four magnetic, our tests missed measured gaps by 0.5 eV on average, and by up to 2.4. Octopus calculates the U's and the bands, and Quantum ESPRESSO checks the gap with the same U's. Our own scripts read the gaps from them."}, "notes": ["Octopus calculated a U, less its J, for each shell below, from its own orbitals and occupations by ACBN0, self-consistently in PBEsol, without spin or spin–orbit coupling and with no atom moved.", "Hubbard U: In 4d 16.00, Tl 5d 13.91 and Se 4p 4.02 eV. No other shell gets one. A state counts towards a U by its share on that shell, so the U is smaller, often by half, where the shell's band mixes with another.", "The band edges were sought on the k-mesh, and at the ground state's own edges and nearest valleys."], "values": {"band_gap_by_ACBN0_in_eV": 1.2, "mean_U_of_the_most_electronegative_anion's_p_shell_by_ACBN0_in_eV": 4.0}, "structure": {"cell": {"a": 8.06, "c": 6.859}, "sites": [["Tl", "4a", 0, 0, 0.25], ["In", "4b", 0, 0.5, 0.25], ["Se", "8h", 0.1736, 0.6736, 0]], "relaxed_in": "r²SCAN+rVV10", "starting_structure": "a measured one from the Crystallography Open Database"}, "notes_on_the_results": {"notes": ["Band gap: those U's give 1.20 eV (Quantum ESPRESSO, which checks it, gives 1.18 eV). It is direct. In plain PBEsol, on the same structure, the gap is 0.47 eV."]}, "run_times": {"this_calculation": ["Octopus, PBEsol ACBN0 self-consistent DFT+U ground state with a second run without U (8 atoms, 2×2×2 k-mesh, 40×40×40 real-space grid): 9.3 min on 16 vCPUs (AMD EPYC)."]}}